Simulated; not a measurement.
{"formula": "Ba2Fe2O5", "space_group": "C2/c", "property": "orbital make-up of the electronic states", "method": {"name": "r²SCAN+U (U = 2.5 eV on Fe), with Löwdin's projections of the states", "program": "our DFT code", "known_error": "In our tests on eleven compounds of Cr to Ni, VASP's U, which acts on other orbitals than our DFT code's, gave the d states 1 to 9 points more of the valence edge, in one made the lowest empty state another band's, and moved the d states' centre up by up to 0.4 eV and the anion's p down by up to 0.6 in the five where those were compared, while another choice of orbitals often changes a share by 10 to 60% of itself."}, "notes": ["Our DFT code projects the states on free atoms' orbitals, made orthogonal by Löwdin's method, and our own script averages over energy, so counts and shares are approximate.", "A shell's centre is the mean energy of the middle 80% of its filled states, over all its element's atoms, and its marks are the means around their 10% and 90% points. Its count includes its share of the bonds, so a formally empty shell has one too.", "What a shell has below the lowest energy that is counted, as in the 2s bands of N, O and F, is left out, so its count can be short.", "Energies are from the valence-band top, and states are counted down to −12 eV, or −17 for Ba 5p. A shell may have gaps between its marks, so its centre is a mean and needn't be a level. Weight in a distant band can pull a mark far out, and the centre too.", "The U lowers the filled states of the shell that it acts on and raises the empty ones, so these figures depend on its size.", "The shares of the highest filled and the lowest empty state are means over any states that are degenerate with them. Those within 0.3 eV can differ, since a flatter band nearby can outweigh that state.", "The rest of the states lies in shells that aren't named, such as most elements' outer s, or in no orbital, as between the atoms. Most metals' empty p shells aren't projected on, so their neighbours' counts and shares take in part of that weight.", "The empty d shell of Ba is projected on for the shares, and not for the counts.", "The d shell of Ba is wide enough to take in part of the neighbours' states, so its weight in the filled states can be too high.", "These states are calculated without spin–orbit coupling, which would split Ba 5p.", "The remaining notes are on the crystal's structure and ground state.", "In our tests on oxides, the gap in r²SCAN with a U missed measured ones by 0.5 eV on average, and was about as often too wide as too narrow.", "r²SCAN+U can choose the wrong magnetic order, or give one to a crystal that really has none."], "caution": "The crystal's structure or ground state is in some doubt; see the notes after the results.", "values": {"filled_shells": {"Ba 5p": {"electrons_per_atom": 5.9, "centre_eV": -10.88, "lower_mark_eV": -11.1, "upper_mark_eV": -10.1}, "Fe 3d": {"electrons_per_atom": 5.8, "centre_eV": -4.66, "lower_mark_eV": -6.1, "upper_mark_eV": -0.9}, "O 2p": {"electrons_per_atom": 5.3, "centre_eV": -1.99, "lower_mark_eV": -5.1, "upper_mark_eV": -0.3}}, "shares_within_0.3_eV_of_the_valence_band_top_percent": {"O 2p": 78, "Fe 3d": 15, "Ba 5d": 2, "the rest": 4}, "shares_within_0.3_eV_of_the_conduction_band_bottom_percent": {"Fe 3d": 83, "O 2p": 12, "Ba 5d": 3, "the rest": 2}, "shares_of_the_highest_filled_state_percent": {"O 2p": 84, "Fe 3d": 11, "Ba 5d": 2, "the rest": 3}, "shares_of_the_lowest_empty_state_percent": {"Fe 3d": 85, "O 2p": 8, "Ba 5d": 4, "the rest": 3}}, "structure": {"cell": {"a": 8.567, "b": 8.28, "c": 8.239, "beta": 91.08}, "sites": [["Ba", "8f", 0.2357, 0.4654, 0.7002], ["Fe", "8f", 0.0294, 0.2233, 0.975], ["O", "4a", 0, 0, 0], ["O", "4c", 0.25, 0.25, 0], ["O", "4e", 0, 0.7414, 0.25], ["O", "8f", 0.106, 0.347, 0.4147]], "relaxed_in": "r²SCAN+U (U = 2.5 eV on Fe)", "starting_structure": "a calculated one from the Open Quantum Materials Database"}, "ground_state": {"method": "r²SCAN+U", "program": "our DFT code", "energy_above_hull_meV_per_atom": 21, "magnetic_order": "antiferromagnetic"}, "notes_on_the_results": {"notes": ["The highest energy at which Ba 5p holds most of the states is −10.60 eV, and the next band begins 4.30 eV above that.", "The remaining notes are on the crystal's structure and ground state.", "The crystal lies 21 meV per atom above another structure of this formula, one from the Materials Project in space group P2_1/c."]}, "run_times": {"this_property": ["Our DFT code, r²SCAN+U single point with density of states, 2 runs (18 atoms, 75 k-points, 700-point k-mesh for the density of states, spin-polarised): 2.0 to 5.0 min each on 16 vCPUs.", "Of these, the runs added for the analysis of the shells (methods run: r²SCAN+U) used 31 vCPU-minutes.", "Of these, the runs added for the analysis of the band edges (methods run: r²SCAN+U) used 81 vCPU-minutes.", "A calculation may also rest on runs that weren't added for it."]}}